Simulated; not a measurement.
{"formula": "RbCuPdF5", "space_group": "Pnma", "property": "relaxed structure and formation energy", "method": {"name": "r²SCAN", "program": "dft", "known_error": "On oxides and halides in our tests, it missed measured formation enthalpies by 0.07 eV per atom and volumes by 1% on average. Its competing phases and elements may have used any of our builds. Put on one zero, their energies agreed within 0.13 meV per atom in nine of ten, but about one magnetic run in fifty ended in another state."}, "notes": ["DFT took every step of the relaxation. No distortion of lower symmetry was looked for, except any that an order of spins or orbitals brings, so the crystal may be unstable against one.", "The hull is built from a list of measured and predicted phases of these elements, in the same method. Most of those were relaxed by a learned potential and then loosely by DFT, which in a few left the potential's cell as it was.", "In our tests the cohesive energies of 22 transition metals missed by 0.4 eV per atom on average, and a compound carries its elements' errors in proportion.", "A label such as F1 counts that element's sites, in the structure's order.", "The formation energy is relative to bcc Rb, fcc Cu, fcc Pd (ferromagnetic in r²SCAN, unlike the real metal; the moments lower that metal by about 10 meV per Pd atom) and F₂ molecules.", "Our list of phases has no other structure of this formula, so none was compared.", "r²SCAN can choose the wrong magnetic order, or give one to a crystal that really has none."], "caution": "Some of these results are doubtful; see the notes after them.", "values": {"formation_energy_eV_per_atom": -2.015, "energy_above_hull_meV_per_atom": 11, "cohesive_energy_eV_per_atom": 3.66, "band_gap_eV": 0.72, "gap_is_direct": true, "least_direct_gap_eV": 0.72, "density_g_per_cm3": 4.82, "volume_Å3_per_atom": 15.1, "magnetic_order": "antiferromagnetic", "kind_of_order_is_decided_in_this_method": true, "net_moment_μB_per_formula_unit": 0.0, "dimensions_of_bonding": 3, "is_polar": false, "nearest_neighbours_Å": {"Cu–F": 1.92, "Pd–F": 1.96, "Rb–F": 2.83}, "neighbours": {"Rb": "11 F at 2.83 to 3.28 Å", "Cu": "6 F (2 at 1.92, 2 at 1.93 and 2 at 2.21 Å) [CuF₆ octahedron, uneven bonds, angles 84 to 96°]", "Pd": "4 F (2 at 1.96 and 2 at 2.00 Å) [PdF₄ square]", "F1": "2 Cu at 1.92 Å (138° apart) and 3 Rb (1 at 3.13, 1 at 3.25 and 1 at 3.28 Å)", "F2": "1 Pd at 1.96 Å, 1 Cu at 2.21 Å (Pd–F–Cu 139°) and 2 Rb at 2.89 and 3.10 Å", "F3": "1 Cu at 1.93 Å, 1 Pd at 2.00 Å (Cu–F–Pd 119°) and 2 Rb at 2.83 and 2.97 Å"}, "shortest_distances_of_other_pairs_Å": {"Pd–Pd": 3.31, "Cu–Pd": 3.38, "Cu–Cu": 3.58, "Rb–Cu": 3.8, "Rb–Rb": 3.81, "Rb–Pd": 3.89}, "lowest_mixture_of_other_formulas": [{"formula": "RbPdF3", "space_group": "Pm-3m", "share_of_atoms": 0.625, "formation_energy_eV_per_atom": -2.143, "structure_is_from": "the Materials Project"}, {"formula": "CuF2", "space_group": "P2_1/c", "share_of_atoms": 0.375, "formation_energy_eV_per_atom": -1.833, "structure_is_from": "the Materials Project"}], "energy_above_that_mixture_meV_per_atom": 11}, "measured": ["Measured: volume 16.70 Å³/atom (diffraction)."], "structure": {"cell": {"a": 6.243, "b": 7.164, "c": 10.801}, "sites": [["Rb", "4c", 0.0292, 0.25, 0.3509], ["Cu", "4a", 0, 0, 0], ["Pd", "4c", 0.1958, 0.25, 0.6989], ["F", "4c", 0.0315, 0.25, 0.0615], ["F", "8d", 0.1659, 0.0501, 0.8218], ["F", "8d", 0.2205, 0.056, 0.567]], "relaxed_in": "r²SCAN", "before_relaxation": {"source": "a calculated one from the Materials Project", "space_group": "Pnma", "cell": {"a": 6.32, "b": 7.376, "c": 10.951}, "sites": [["Rb", "4c", 0.0248, 0.25, 0.3555], ["Cu", "4a", 0, 0, 0], ["Pd", "4c", 0.1961, 0.25, 0.7063], ["F", "4c", 0.0331, 0.25, 0.0623], ["F", "8d", 0.1686, 0.0535, 0.8293], ["F", "8d", 0.2173, 0.0616, 0.5739]]}}, "notes_on_the_results": {"notes": ["Through its 6 F, Cu shares corners with 2 Cu (Cu–F–Cu 138°) and 4 Pd. Through its 4 F, Pd shares corners with 4 Cu. That count leaves out Rb.", "The relaxed crystal is itself among the listed phases, one from the Materials Project, and the Materials Project or the COD lists a sample in its space group.", "The band gap is direct, at Γ.", "Without a U, the gap in r²SCAN of a compound with moments on an open d shell can be several times too narrow."]}, "run_times": {"relaxation_and_ground_state": ["The learned potential PET-MAD, first guess at the structure, which DFT may not use (32 atoms): 15 s on 4 vCPUs (AMD EPYC).", "r²SCAN single point, 2 runs (32 atoms): 18 s (36 k-points, light settings) and 37 s (24 k-points, spin-polarised) on 4 vCPUs (AMD EPYC).", "r²SCAN single point, 39 runs: from 9 s (32 atoms, 72 k-points, light settings) to 75 s (64 atoms, 3×3×3 k-mesh, spin-polarised, light settings) on 16 vCPUs (AMD EPYC), summing to 21 min.", "r²SCAN relaxation, 5 runs (32 atoms, spin-polarised): from 28 s (36 k-points, 5 steps) to 79 s (90 k-points, 11 steps) on 16 vCPUs (AMD EPYC), summing to 3.9 min.", "r²SCAN single point with band energies, 2 runs (32 atoms, 90 k-points, spin-polarised): 39 s (bands at 5 k-points) and 76 s (bands at 100 k-points) on 16 vCPUs (AMD EPYC).", "Together these used 7.2 vCPU-hours."]}}